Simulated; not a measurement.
{"formula": "C9H10N2OS", "space_group": "P2_1", "property": "electric field gradients and quadrupole couplings", "method": {"name": "r²SCAN+rVV10", "program": "dft", "known_error": "In our tests on 74 crystals, 83 quadrupole couplings of various elements lay typically 10% from the measured ones, and within 25% four times in five, though small ones can be far off."}, "notes": ["The gradients are for atoms at rest. Vzz is the tensor's principal value of largest size. A coupling is the size of eQVzz/h, for the isotope's tabulated quadrupole moment Q (Stone, IAEA, INDC(NDS)-0833, 2021). A site's number counts its element's sites in the structure's order.", "Our tests had no ²H, and no ¹⁴N in a molecule. Where water or a CH₃, NH₃ or NH₄ group turns, a measured coupling is an average, and can be far smaller.", "The remaining notes are on the crystal's structure and ground state.", "In a crystal of molecules, the gap in r²SCAN+rVV10 was typically 35 to 45% narrower than by G₀W₀ in our tests."], "caution": "Some of these results are doubtful; see the notes after them.", "values": {"sites": {"C1": {"Vzz_1e21_V_per_m2": 2.4, "asymmetry": 0.25}, "C2": {"Vzz_1e21_V_per_m2": 3.6, "asymmetry": 0.17}, "C3": {"Vzz_1e21_V_per_m2": -3.44, "asymmetry": 0.02}, "C4": {"Vzz_1e21_V_per_m2": 2.58, "asymmetry": 0.5}, "C5": {"Vzz_1e21_V_per_m2": 2.32, "asymmetry": 0.19}, "C6": {"Vzz_1e21_V_per_m2": -4.1, "asymmetry": 0.59}, "C7": {"Vzz_1e21_V_per_m2": 3.03, "asymmetry": 0.05}, "C8": {"Vzz_1e21_V_per_m2": 3.04, "asymmetry": 0.59}, "C9": {"Vzz_1e21_V_per_m2": 2.84, "asymmetry": 0.07}, "H1": {"Vzz_1e21_V_per_m2": 2.87, "asymmetry": 0.03, "isotope": "2H", "quadrupole_coupling_size_MHz": 0.198, "highest_NQR_line_MHz": 0.15}, "H2": {"Vzz_1e21_V_per_m2": 2.77, "asymmetry": 0.07, "isotope": "2H", "quadrupole_coupling_size_MHz": 0.191, "highest_NQR_line_MHz": 0.147}, "H3": {"Vzz_1e21_V_per_m2": 2.93, "asymmetry": 0.06, "isotope": "2H", "quadrupole_coupling_size_MHz": 0.202, "highest_NQR_line_MHz": 0.155}, "H4": {"Vzz_1e21_V_per_m2": 2.65, "asymmetry": 0.04, "isotope": "2H", "quadrupole_coupling_size_MHz": 0.183, "highest_NQR_line_MHz": 0.139}, "H5": {"Vzz_1e21_V_per_m2": 2.76, "asymmetry": 0.04, "isotope": "2H", "quadrupole_coupling_size_MHz": 0.19, "highest_NQR_line_MHz": 0.145}, "H6": {"Vzz_1e21_V_per_m2": 2.68, "asymmetry": 0.05, "isotope": "2H", "quadrupole_coupling_size_MHz": 0.185, "highest_NQR_line_MHz": 0.141}, "H7": {"Vzz_1e21_V_per_m2": 2.78, "asymmetry": 0.03, "isotope": "2H", "quadrupole_coupling_size_MHz": 0.192, "highest_NQR_line_MHz": 0.145}, "H8": {"Vzz_1e21_V_per_m2": 2.67, "asymmetry": 0.05, "isotope": "2H", "quadrupole_coupling_size_MHz": 0.184, "highest_NQR_line_MHz": 0.141}, "H9": {"Vzz_1e21_V_per_m2": 2.79, "asymmetry": 0.07, "isotope": "2H", "quadrupole_coupling_size_MHz": 0.193, "highest_NQR_line_MHz": 0.148}, "H10": {"Vzz_1e21_V_per_m2": 2.67, "asymmetry": 0.06, "isotope": "2H", "quadrupole_coupling_size_MHz": 0.184, "highest_NQR_line_MHz": 0.141}, "O": {"Vzz_1e21_V_per_m2": 14.3, "asymmetry": 0.09, "isotope": "17O", "quadrupole_coupling_size_MHz": 8.87, "highest_NQR_line_MHz": 2.66}, "N1": {"Vzz_1e21_V_per_m2": 6.56, "asymmetry": 0.98, "isotope": "14N", "quadrupole_coupling_size_MHz": 3.24, "highest_NQR_line_MHz": 3.23}, "N2": {"Vzz_1e21_V_per_m2": -8.86, "asymmetry": 0.07, "Vzz_axis": "at 58° to its shortest bond (to C)", "isotope": "14N", "quadrupole_coupling_size_MHz": 4.38, "highest_NQR_line_MHz": 3.36}, "S": {"Vzz_1e21_V_per_m2": 2.95, "asymmetry": 0.4, "isotope": "33S", "quadrupole_coupling_size_MHz": 4.95, "highest_NQR_line_MHz": 2.54}}}, "structure": {"cell": {"a": 6.873, "b": 5.055, "c": 13.423, "beta": 104.83}, "sites": [["C", "2a", 0.0007, 0, 0.3019], ["C", "2a", 0.0085, 0.1596, 0.3863], ["C", "2a", 0.016, 0.6164, 0.1369], ["C", "2a", 0.1826, 0.9039, 0.2858], ["C", "2a", 0.1942, 0.2228, 0.4529], ["C", "2a", 0.1862, 0.7362, 0.1987], ["C", "2a", 0.3518, 0.4954, 0.0558], ["C", "2a", 0.3651, 0.1219, 0.4302], ["C", "2a", 0.4237, -0.0031, 0.7406], ["H", "2a", 0.129, 0.738, 0.5995], ["H", "2a", 0.1415, 0.4545, 0.7525], ["H", "2a", 0.2058, 0.3475, 0.5197], ["H", "2a", 0.2505, 0.6089, -0.0049], ["H", "2a", 0.287, 0.3076, 0.0705], ["H", "2a", 0.2899, 0.9729, 0.7693], ["H", "2a", 0.3929, 0.1077, 0.6688], ["H", "2a", 0.4965, 0.4651, 0.0382], ["H", "2a", 0.513, 0.1669, 0.4796], ["H", "2a", 0.4936, 0.8062, 0.7345], ["O", "2a", 0.4882, 0.435, 0.8478], ["N", "2a", 0.1281, 0.0131, 0.9129], ["N", "2a", 0.3624, 0.9659, 0.3496], ["S", "2a", 0.4079, 0.6929, 0.167]], "relaxed_in": "r²SCAN+rVV10", "starting_structure": "a measured one from the Crystallography Open Database"}, "ground_state": {"method": "r²SCAN+rVV10", "program": "dft", "energy_above_hull_meV_per_atom": 304, "magnetic_order": "none"}, "notes_on_the_results": {"notes": ["By Löwdin's projections, N1's p orbital along the axis of Vzz holds 1.07 electrons, and the two across it 1.37 each on average; N2's p orbital along the axis of Vzz holds 1.62 electrons, and the two across it 1.17 each on average. These counts move charge from anions to cations, so they compare only between sites with like neighbours, and to about 0.03 electron. In our tests such counts followed large changes of a gradient, but not always those of about 10%.", "Where the asymmetry is near 1, Vzz's sign and axis say little."]}, "run_times": {"this_property": ["r²SCAN+rVV10 single point with electric field gradients (46 atoms, 100 k-points): 15 s on 16 vCPUs (AMD EPYC).", "r²SCAN+rVV10 single point (46 atoms, 100 k-points): 25 s on 16 vCPUs (AMD EPYC).", "Together these used 11 vCPU-minutes."]}}